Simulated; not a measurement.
{"formula": "V5FeIr4", "space_group": "P4/mmm", "property": "optical response and colour of a metal", "method": {"name": "r²SCAN", "program": "dft", "known_error": "In our tests on 21 metals, its reflectance near 633 nm missed the measured one by 4 percentage points in the median, but by 19 to 28 in copper, TiN and AuAl₂, and in an earlier test by 38 in VN."}, "notes": ["The spectrum is that of independent particles, without local fields or spin–orbit coupling. The free electrons' damping isn't calculated, but taken as 0.1 eV. The transitions between bands are smeared by 0.1 eV, and their lifetimes, which would smooth peaks and dips, are left out.", "A reflectance is a flat surface's at normal incidence, and the colour is that of its mirror reflection in daylight. They and ε are means over polarisations. The film is free-standing and has that mean ε, and the sunlight is AM1.5G. The sphere is far smaller than the wavelength, and a value for a range is a mean over photon energy.", "These are the figures of the magnetic order that is given, and can change much with that order. The plasma energy and colour can be far off if the moments are false.", "The lowest plasmon is taken as the first energy at which ε₁ rises through zero with an ε₂ under 2, or under 5 if that zero is sharp. The strongest peak of energy loss can lie far higher. Over 8 eV ε₁ often grazes zero, so the plasmon can be many eV wide, and another zero could have counted. Its energy hasn't been tested against measurement.", "The remaining notes are on the crystal's structure and ground state.", "r²SCAN puts the magnetic metals Cr, Fe and Co too low in energy beside many of their compounds, so one that has been made can seem unstable, most of all where that element is among its competing phases.", "r²SCAN can give a metal moments that are too large, or that the real one lacks, and can choose the wrong order."], "caution": "The crystal's structure or ground state is in some doubt; see the notes after the results.", "structure": {"cell": {"a": 2.771, "c": 17.418}, "sites": [["V", "1a", 0, 0, 0], ["V", "2g", 0, 0, 0.2069], ["V", "2g", 0, 0, 0.4118], ["Fe", "1d", 0.5, 0.5, 0.5], ["Ir", "2h", 0.5, 0.5, 0.1021], ["Ir", "2h", 0.5, 0.5, 0.3123]], "relaxed_in": "r²SCAN", "starting_structure": "a calculated one from the Alexandria database"}, "values": {"unscreened_plasma_energy_of_free_electrons_eV": 5.16, "least_unscreened_plasma_energy_over_polarisations_eV": 3.11, "polarisation_of_plasmon_and_onset": "across c", "lowest_plasmon_eV": 12.61, "interband_onset_eV": null, "reflectance_percent": {"450 nm": 61, "550 nm": 58, "633 nm": 58, "650 nm": 58}, "permittivity_at_633_nm": {"ε1": 6.7, "ε2": 31}, "interband_ε2": {"0.5 eV": 76, "0.75 eV": 55, "1 eV": 32, "1.25 eV": 30, "1.5 eV": 31, "2 eV": 30, "3 eV": 31, "5 eV": 11}, "colour_CIELAB": {"L*": 81, "a*": 0, "b*": -3, "C*": 3}, "sunlight_absorbed_by_an_opaque_piece_percent": 37, "daylight_through_a_10_nm_film_percent": 13, "width_of_hyperbolic_range_eV": 0.0, "absorption_of_a_small_sphere_in_water_um2_per_um3": {"400 to 700 nm": 7.7, "700 to 1350 nm": 4.1}, "mean_interband_ε2_from_800_to_2500_nm": 42}, "ground_state": {"method": "r²SCAN", "program": "dft", "energy_above_hull_meV_per_atom": 107, "magnetic_order": "ferrimagnetic", "kind_of_order_is_decided_in_this_method": false}, "notes_on_the_results": {"notes": ["The free electrons' plasma energy is 5.16 eV (5.9 across c and 3.1 along c). The plasmon is given for light polarised across c, where the crystal conducts best. That polarisation's ε₁ first rises through zero at 1.24 eV, but with an ε₂ of 32 that is too damped to count as a plasmon. The lowest zero that is sharp, or has little loss, is the plasmon at 12.61 eV.", "For light polarised across c, the ε₂ of the transitions between bands is already over 1 at 0.3 eV, the lowest energy that is looked at, so no onset is given. A clear window, in which it stays under 1 just above the plasmon, is looked for only where the plasmon lies under 5 eV.", "At 633 nm, depending on the polarisation, it reflects 59% across c and 55% along c, a contrast of 5 points by the unrounded values.", "The absorption of a small sphere of it in water has no strong, clear peak between 0.5 and 5 eV, but rises to 43 μm² per μm³ by 5 eV. The sphere's plasmon needs ε₁ near −3.5 and a small ε₂.", "From 2.70 eV to 2.82 eV, ε₁ is negative for one polarisation and positive for another. But to count as hyperbolic it has to be larger in size than ε₂ in both, and no such range is 0.05 eV wide. Within that stretch it comes nearest at 2.75 eV, where ε is 0.87 + 32i across c and −1.0 + 32i along c.", "The remaining notes are on the crystal's structure and ground state.", "The magnetic order is undecided, since the lowest states are too close to rank with confidence."]}, "run_times": {"this_property": ["r²SCAN single point with independent-particle optics (10 atoms, 676 k-points, 338-point k-mesh for the optics, 171 bands, k·p interpolation between the k-points, spin-polarised): 3.2 min on 4 vCPUs (AMD EPYC)."]}}